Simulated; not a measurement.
{"formula": "NpO2(SeO3)", "space_group": "P2_1/m", "property": "refractive index and optical absorption", "method": {"name": "r²SCAN+rVV10 by independent particles, moved to HSE06's gap, without excitons, local fields, phonons or spin–orbit coupling", "program": "dft", "known_error": "We have no test on magnets, and in our tests on 54 other crystals with direct gaps over 1.2 eV, it missed the refractive index measured below the gap by 3% on average."}, "notes": ["Spin–orbit coupling, which is left out, splits a partly filled f shell, and may change the gap and this spectrum markedly.", "The onsets share the error of HSE06's gap. We have no test on such magnets, and in our tests on four magnetic dioxides of actinides HSE06 missed the measured gap by 0.3 eV on average.", "The remaining notes are on the crystal's structure and ground state.", "A partly filled 5f shell has several states in r²SCAN, and a calculation can end in one that is up to 0.1 eV per atom above the lowest, with another gap and another ranking of the magnetic orders.", "The ground state's moments on neptunium are the spins alone, without the orbital moments that spin–orbit coupling brings. The real moments on neptunium, and their order, may be quite different, or they may vanish.", "r²SCAN puts the filled 5f levels of neptunium too high and the empty ones too low, so the real gap may be much wider than r²SCAN's, as it was by 1.5 to 2 eV in our tests of three dioxides.", "With spin–orbit coupling a gap in r²SCAN+rVV10 is usually too narrow, so it needn't be nearer the real one than the gap without.", "r²SCAN+rVV10 can choose the wrong magnetic order, or give one to a crystal that really has none."], "caution": "Some of these results are doubtful; see the notes after them.", "values": {"refractive_index_at_long_wavelengths": 1.93, "electronic_permittivity": 3.73, "refractive_index_at_589_nm": 1.97, "refractive_index_at_589_nm_by_polarisation": {"at 27° from c": 1.93, "along b": 1.99, "at 29° from a": 2.0}, "birefringence_at_long_wavelengths": 0.054, "birefringence_at_589_nm": 0.07, "abbe_number": 31, "onset_of_direct_absorption_at_1_per_μm_eV": 3.78, "onset_above_band_gap_eV": 0.37, "onset_of_direct_absorption_at_10_per_μm_eV": 4.84, "direct_absorption_at_589_nm_per_μm": 0, "efficiency_of_an_ideal_solar_cell_0.5_μm_thick_by_direct_absorption_percent": 0.5}, "structure": {"cell": {"a": 4.201, "b": 9.259, "c": 5.26, "beta": 91.66}, "sites": [["Np", "2a", 0, 0, 0], ["Se", "2e", 0.4097, 0.25, 0.6718], ["O", "2e", 0.029, 0.25, 0.7792], ["O", "4f", -0.005, 0.596, 0.7136], ["O", "4f", 0.4902, 0.6036, 0.1428]], "relaxed_in": "r²SCAN+rVV10", "starting_structure": "a measured one from the Crystallography Open Database"}, "ground_state": {"method": "r²SCAN+rVV10", "program": "dft", "energy_above_hull_meV_per_atom": 0, "magnetic_order": "antiferromagnetic", "kind_of_order_is_decided_in_this_method": false}, "notes_on_the_results": {"notes": ["Every transition is moved up by 2.43 eV, which makes the least direct gap 3.42 eV, as in HSE06. That is also its band gap.", "The transition across r²SCAN+rVV10's least direct gap is forbidden or nearly so: its Kane energy 2|p|²/m is under 0.01 eV. No transition at that point up to 3.0 eV higher has a mean Kane energy of 1 eV.", "Direct absorption that is under 1 per μm, but can still matter in a thick piece, begins at the least direct gap of 3.42 eV.", "Some polarisation reaches 1 per μm at 3.43 eV, but from 3.51 to 3.71 eV none does, and only at 4.41 eV do they all. The first polarisation lies along b and the last at 8° from c, 90° apart. In between, the strongest absorption falls back to 0.00 per μm, at 3.58 eV.", "Up to 10 eV, the mean ε₂, smoothed, has peaks of 2.3 at 5.6 eV, 1.6 at 7.0 eV and 4.3 at 9.0 eV.", "The shift exceeds the gap that it corrects, so the strength of the absorption near the edge is uncertain. Where that absorption is strong, the index is uncertain too, even at long wavelengths. In a magnet one shift for all transitions is crude, and those within an ion's own shell, which colour many such crystals, are missing. Local fields would lower the index and the absorption most for light polarised perpendicular to its layers. In our tests on four layered semiconductors, that index less the one within the layers was 0.2 to 0.6 too high, so a large birefringence may be half the real one, and a small one many times too small or of the wrong sign. With Np, spin–orbit coupling could lower the edge by anything from almost nothing to about 1.2 eV, depending on which states form it. If p, d or f levels of Np form a band edge, spin–orbit coupling mixes them, which can brighten a weak or forbidden transition, though not one that parity forbids, and can shrink the spread between polarisations. r²SCAN+rVV10 misplaces the f levels of Np, so the transitions from or to them are unreliable.", "A weaker band lies below the main absorption, and the onset at 1 per μm may be either's.", "The remaining notes are on the crystal's structure and ground state.", "One compound that might be among its lowest competing phases, Np₃O₄(SeO₃)₃ (from the Materials Project, space group Pbca, with 152 atoms in its primitive cell), went uncalculated, so the energy above the hull may be too low.", "The magnetic order is undecided, since the lowest states are too close to rank with confidence.", "The gap depends on the order: in r²SCAN+rVV10 and on the same k-points, another state, with a net moment of 1.0 μB per formula unit, has a gap that is 0.10 eV narrower."]}, "run_times": {"this_property": ["HSE06 single point with band energies, with its SCF unconverged (28 atoms, 20 k-points, bands at 9 k-points, spin-polarised): 1.8 min on 16 vCPUs (AMD EPYC).", "HSE06 single point with band energies, 2 runs (28 atoms, 20 k-points, bands at 9 k-points, spin-polarised): 15 to 19 min each on 16 vCPUs (AMD EPYC).", "PBEsol+U single point, 2 runs (28 atoms, 8 k-points, spin-polarised): 14 to 34 s each on 4 vCPUs (AMD EPYC).", "PBEsol+U search for the lowest filling of the orbitals (28 atoms, 8 k-points, spin-polarised, light settings): 4.5 min on 4 vCPUs (AMD EPYC).", "r²SCAN+rVV10 single point with independent-particle optics, 2 runs (28 atoms, 108 k-points, spin-polarised): 1.7 min (1 k-point for the optics, 85 empty bands) and 35 min (135 empty bands) on 16 vCPUs (AMD EPYC).", "Together these used 20 vCPU-hours."]}}